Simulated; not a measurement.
{"formula": "La8Ru2C", "space_group": "C2/m", "property": "Bader charges", "method": {"name": "r²SCAN, with Bader's analysis of the density", "program": "our DFT code", "known_error": "In our tests on over 100 crystals, our DFT code's and VASP's mean charges of an element differed by 0.01 e in the median, and by about 0.3 e at most, in perchlorates, where our DFT code's match a calculation with all the electrons."}, "notes": ["Sites are numbered by element in the order of the structure's list, and are given only where an element's atoms differ by 0.05 e or more.", "A Bader charge is not an oxidation state: in a salt it's usually smaller, and in an alloy it also counts how the atoms share the space.", "Our own script averages the atoms' charges, and gives any maximum of the density on a bond between two like atoms of a non-metal or metalloid to those atoms."], "caution": "Some of these results are doubtful; see the notes after them.", "values": {"mean_charges_e": null}, "structure": {"cell": {"a": 19.327, "b": 3.877, "c": 9.06, "beta": 91.41}, "sites": [["La", "4i", 0.1009, 0, 0.5382], ["La", "4i", 0.1358, 0, 0.9554], ["La", "4i", 0.2728, 0, 0.6685], ["La", "4i", 0.4838, 0, 0.8045], ["Ru", "4i", 0.3469, 0, 0.2849], ["C", "2a", 0, 0, 0]], "relaxed_in": "r²SCAN", "starting_structure": "a calculated one from the Alexandria database"}, "ground_state": {"method": "r²SCAN", "program": "our DFT code", "energy_above_hull_meV_per_atom": 87, "magnetic_order": "ferromagnetic"}, "notes_on_the_results": {"notes": ["A run for this analysis departs from the ground state's: a moment differs by 0.17 μB. So one of the two isn't converged, or they are in different states. For that reason its figures, which follow, don't count as the crystal's values.", "Bader charges, in e, as each element's mean: La +0.71, Ru −1.85 and C −1.98.", "Where an element's atoms differ, their charges by site are: La1 +0.27, La2 +0.94, La3 +0.60 and La4 +1.02.", "The atoms' regions have mean volumes, in Å³, of: La 32.3, Ru 31.1 and C 18.9.", "The remaining notes are on the crystal's structure and ground state.", "Started from a learned potential's guess instead, DFT relaxes the crystal into another form, with space group C2/m and 31.74 Å³ per atom, which is 14 meV per atom lower, and which the energy above the hull doesn't count.", "DFT often gives a metal weak moments that the real one lacks, so this one's may not be real."]}, "run_times": {"this_property": ["Our DFT code, r²SCAN single point with Bader charges, 2 runs (11 atoms, 270 k-points, spin-polarised): 2.1 to 2.9 min each on 16 vCPUs (AMD EPYC)."]}}